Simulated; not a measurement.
{"formula": "Pd4InGa3", "space_group": "R3", "property": "orbital make-up of the electronic states", "method": {"name": "r²SCAN, with Löwdin's projections of the states", "program": "our DFT code", "known_error": "In our tests on 61 crystals, our DFT code and VASP agreed within 0.05 eV on a centre and 1 point on a share nine times in ten, but another choice of orbitals often changes a share by 10 to 60% of itself, and typically moves a centre by 0.1 eV, or by 0.3 for an early metal's d and 0.7 for a metal's p."}, "notes": ["Our DFT code projects the states on free atoms' orbitals, made orthogonal by Löwdin's method, and our own script averages over energy, so counts and shares are approximate.", "A shell's centre is the mean energy of the middle 80% of its filled states, over all its element's atoms, and its marks are the means around their 10% and 90% points. Its count includes its share of the bonds, so a formally empty shell has one too.", "Energies are from the Fermi level, and states are counted down to −12 eV, or −17 for In 5s, In 5p, Ga 4s and Ga 4p. A shell may have gaps between its marks, so its centre is a mean and needn't be a level. Weight in a distant band can pull a mark far out, and the centre too.", "Densities of states are of both spins, and are converged to about 5%, except beside narrow peaks and in dips. Those at the Fermi level are averaged over about 0.1 eV, so beside a steep edge they take in its tail.", "The rest of the states lies in shells that aren't named, such as most elements' outer s, or in no orbital, as between the atoms. Most metals' empty p shells aren't projected on, so their neighbours' counts and shares take in part of that weight.", "These states are calculated without spin–orbit coupling, which would split In 5p."], "values": {"filled_shells": {"Pd 4d": {"electrons_per_atom": 9.3, "centre_eV": -3.33, "lower_mark_eV": -5.1, "upper_mark_eV": -1.8}, "In 5s": {"electrons_per_atom": 1.0, "centre_eV": -6.25, "lower_mark_eV": -9.1, "upper_mark_eV": -1.3}, "In 5p": {"electrons_per_atom": 2.0, "centre_eV": -3.91, "lower_mark_eV": -8.1, "upper_mark_eV": -0.6}, "Ga 4s": {"electrons_per_atom": 1.1, "centre_eV": -6.63, "lower_mark_eV": -9.3, "upper_mark_eV": -1.2}, "Ga 4p": {"electrons_per_atom": 2.1, "centre_eV": -3.74, "lower_mark_eV": -7.8, "upper_mark_eV": -0.6}}, "states_at_the_fermi_level_per_eV_per_atom": 0.28, "mean_states_per_eV_per_atom_in_ranges_from_the_fermi_level": {"−1.5 to 0 eV": 0.41, "−0.3 to 0 eV": 0.38, "0 to 0.3 eV": 0.19, "0 to 1.5 eV": 0.21}, "shares_at_the_fermi_level_percent": {"Ga 4p": 36, "Pd 4d": 32, "Ga 4s": 11, "In 5p": 11, "In 5s": 3, "the rest": 7}, "states_at_the_fermi_level_per_eV_per_atom_of_its_element": {"Pd 4d": 0.18, "In 5s": 0.074, "In 5p": 0.23, "Ga 4s": 0.079, "Ga 4p": 0.27}}, "structure": {"cell": {"a": 6.992, "c": 8.841}, "sites": [["Pd", "3a", 0, 0, 0], ["Pd", "9b", 0.0127, 0.7562, 0.4649], ["In", "3a", 0, 0, 0.6968], ["Ga", "9b", 0.1079, 0.3958, 0.9042]], "relaxed_in": "r²SCAN", "starting_structure": "a calculated one from the Open Quantum Materials Database"}, "ground_state": {"method": "r²SCAN", "program": "our DFT code", "energy_above_hull_meV_per_atom": 24, "magnetic_order": "none"}, "notes_on_the_results": {"notes": ["Within 1.5 eV of the Fermi level the density of states, per eV and atom and averaged over about 0.1 eV, is highest (0.47) at −0.50 eV. Within 1.5 eV of the Fermi level it is lowest (0.12) at +0.45 eV."]}, "run_times": {"this_property": ["Our DFT code, r²SCAN single point with density of states (8 atoms, 7×7×7 k-mesh, 13×13×13 k-mesh for the density of states): 39 s on 16 vCPUs (AMD EPYC)."]}}